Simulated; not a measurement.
{"formula": "CeAgBr6", "space_group": "P-1", "property": "electric field gradients and quadrupole couplings", "method": {"name": "r²SCAN+rVV10", "program": "dft", "known_error": "In our tests on 74 crystals, none a known magnet or with a U, 83 quadrupole couplings lay typically 10% from the measured ones, but small ones can be far off, and in four salts with nearly degenerate d orbitals Fe's Mössbauer splittings were mostly 1.6 to 3 times too large."}, "notes": ["The gradients are for atoms at rest. Vzz is the tensor's principal value of largest size. A coupling is the size of eQVzz/h, for the isotope's tabulated quadrupole moment Q (Stone, IAEA, INDC(NDS)-0833, 2021). A site's number counts its element's sites in the structure's order.", "Spin–orbit coupling is left out, which can move the gradients at and beside Ce. In our tests it moved some heavy elements' by next to nothing, and Bi's in Bi₂Se₃ by over half.", "The gradients are those of the magnetic state, whose order, uneven filling of the orbitals or slight distortion can give a site a gradient or an asymmetry that the structure's symmetry forbids. Where it makes a site's atoms differ, the largest is given. An NQR line leaves out the hyperfine field of that order, which would split it.", "The remaining notes are on the crystal's structure and ground state.", "r²SCAN leaves the 4f electron of trivalent Ce at the Fermi level, which can make an insulator a metal. A partly filled 4f shell has several states in r²SCAN, and a calculation can end in one that is up to 0.1 eV per atom above the lowest.", "r²SCAN+rVV10 can choose the wrong magnetic order, or give one to a crystal that really has none."], "caution": "Some of these results are doubtful; see the notes after them.", "structure": {"cell": {"a": 6.583, "b": 6.62, "c": 6.946, "alpha": 78, "beta": 86.72, "gamma": 61.86}, "sites": [["Ag", "1a", 0, 0, 0], ["Ce", "1b", 0, 0, 0.5], ["Br", "2i", 0.0168, 0.3173, 0.7106], ["Br", "2i", 0.3018, 0.0335, 0.2044], ["Br", "2i", 0.354, 0.6575, 0.7483]], "relaxed_in": "r²SCAN+rVV10", "starting_structure": "a calculated one from the Alexandria database"}, "values": {"sites": {"Ag": {"Vzz_1e21_V_per_m2": -3.59, "asymmetry": 0.86}, "Ce": {"Vzz_1e21_V_per_m2": null}, "Br1": {"Vzz_1e21_V_per_m2": 31.8, "asymmetry": 0.57, "Vzz_axis": "towards a neighbouring Ag", "isotope": "79Br", "quadrupole_coupling_size_MHz": 237, "highest_NQR_line_MHz": 125}, "Br2": {"Vzz_1e21_V_per_m2": 27.9, "asymmetry": 0.63, "Vzz_axis": "towards a neighbouring Ag", "isotope": "79Br", "quadrupole_coupling_size_MHz": 208, "highest_NQR_line_MHz": 111}, "Br3": {"Vzz_1e21_V_per_m2": 6.32, "asymmetry": 0.77, "Vzz_axis": "at 23° to its shortest bond (to Ce)", "isotope": "79Br", "quadrupole_coupling_size_MHz": 47.2, "highest_NQR_line_MHz": 25.8}}}, "ground_state": {"method": "r²SCAN+rVV10", "program": "dft", "energy_above_hull_meV_per_atom": 56, "magnetic_order": "antiferromagnetic"}, "notes_on_the_results": {"notes": ["In 10²¹ V/m², Vzz comes out as −9.7 (asymmetry 0.93) at Ce. That isn't given as a value, since the f shell may be partly filled, and this calculation can't be relied on for which of its orbitals are filled.", "By Löwdin's projections, Br1's p orbital along the axis of Vzz holds 1.61 electrons, and the two across it 1.82 each on average; Br2's p orbital along the axis of Vzz holds 1.64 electrons, and the two across it 1.82 each on average; Br3's p orbital along the axis of Vzz holds 1.70 electrons, and the two across it 1.80 each on average. These counts move charge from anions to cations, so they compare only between sites with like neighbours, and to about 0.03 electron. In our tests such counts followed large changes of a gradient, but not always those of about 10%.", "Where the asymmetry is near 1, Vzz's sign and axis say little.", "The remaining notes are on the crystal's structure and ground state.", "The crystal's relaxation began in space group C2/m with 8 atoms in the primitive cell, and didn't keep that symmetry.", "Against the structure on which the magnetic orders were first compared, the lowest one's relaxation strains the crystal by up to 8.3% and shifts atoms by up to 0.33 Å.", "In r²SCAN+rVV10, a gap as narrow as this crystal's is often half the real one, or less.", "Its Ce comes out tetravalent, with no moment, which is doubtful in a compound without N, O, F or Cl: in our tests Ce was trivalent in all 30 such compounds that had a gap and a measured structure, though most of their formulas ask for that. So the real crystal, if it exists, may have moments on Ce, and then a narrower gap or none, whatever the method's usual error."]}, "run_times": {"this_property": ["r²SCAN+rVV10 single point with electric field gradients (16 atoms, 224 k-points, spin-polarised): 3.3 min on 16 vCPUs (Intel Xeon).", "r²SCAN+rVV10 single point (16 atoms, 224 k-points, spin-polarised): 3.6 min on 16 vCPUs (Intel Xeon).", "Together these used 1.8 vCPU-hours."]}}